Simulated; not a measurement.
{"material": "A free film of monoclinic (P2₁/c) ZrO2 with (001) faces, 8 layers of cations thick, at its crystal's own lattice, with 2 × (H2O taken up) on each face of the cell", "series": ["A free film of monoclinic (P2₁/c) ZrO2 with (001) faces, 8 layers of cations thick, at its crystal's own lattice, with both faces ended alike. What changes is the ending.", "A free film of monoclinic (P2₁/c) ZrO2 with (001) faces, at its crystal's own lattice, with 2 × (H2O taken up) on each face of the cell. What changes is the thickness.", "A free film of a compound in the phase monoclinic (P2₁/c) with (001) faces, 8 layers of cations thick, at its crystal's own lattice, with 2 × (H2O taken up) on each face of the cell. What changes is the compound.", "A free film of ZrO2 with faces that come from the fluorite cube's {100}, 8 layers of cations thick, at its crystal's own lattice, with 2 × (H2O taken up) on each face of the cell. What changes is the phase and its face."], "method": "Plane-wave PAW DFT in VASP 6.6.1, with static nuclei and a 600 eV cutoff, on a neutral periodic film of Zr16O36H8 with 14 Å of vacuum and a dipole correction. It was cut from the crystal's r²SCAN+rVV10 structure (indexed on a cell of 5.130, 5.234 and 5.291 Å at 90.0°, 99.1° and 90.0°), with a face of 5.130 × 5.234 Å at 90.0°. Energies are on a 2×2 k-mesh that is shifted off Γ. Levels are on a 2×2 one with Γ, which can miss a band's edge, and so are HSE06's energies, as differences from r²SCAN+rVV10's. One-shot HSE06 is HSE06's energy and levels on r²SCAN+rVV10's orbitals, without self-consistency. There is no vibrational energy, substrate or electrode. The learned potential PET-MAD, with an electrostatic term of ours, relaxed 584 arrangements of a face on 1 cut of the crystal, with the inside held, and then 47 whole films. It also relaxed 2 starts made from the forms that like films take at another thickness or strain, in a smaller cell or in a like compound. With steps from PET-MAD, r²SCAN+rVV10 relaxed 3 structures, and this is the lowest that keeps the phase. The others ended +0.03 and +0.09 eV from it. No larger cell was searched, and no other phase unless this film or a like one fell into it. Every atom was free, with no symmetry. The other functionals' values are single points on that structure and on its crystal's. By our own marks, a film keeps its phase if at most a twentieth of its middle layers' bonds break, as few are new, and as vectors they lie within 0.42 Å of the crystal's on average. A bond that moves by over 1.2 Å counts as broken.", "known_errors": ["r²SCAN+rVV10's adsorption energies of water, with no vibrations, against 10 heats measured on oxides' powders: 39% off on average (our mark is 25%), and 10 are too large in size; the changes between them are 59% off (mark 50%), and 26 of 33 go the right way. This missed our marks.", "r²SCAN+rVV10's adsorption energies of water and ammonia, with no vibrations, against 6 from thermal desorption off single faces of TiO2 and MgO: 24% off on average (our mark is 25%), and 5 are too large in size; the changes between them are 40% off (mark 50%), and 6 of 6 go the right way. This met our marks.", "r²SCAN+rVV10's surface energies with water, against 7 measured on powders: 62% off on average (our mark is 25%), and 0 are too large in size; the changes between them are 92% off (mark 50%), and 13 of 17 go the right way. This missed our marks.", "The crystals' ionisation energies in HSE06, one-shot or self-consistent, against 9 from photoemission on oxides and GaN: 7% off on average (our mark is 10%), and 3 are too large in size; the changes between them are 71% off (mark 50%), and 24 of 27 go the right way. This missed our marks.", "A search with twice the effort, from another seed, found a lower form, by over 0.02 J/m², in 3 of 34 films with an ending or moved ions that keep their phase. The largest gain was 0.09 J/m², or 8% of their mean surface energy.", "The records give the forms so found, but a film with no such start may have missed as much.", "With hydrogen on the faces, the levels depend on which of several nearly tied arrangements is lowest. In 33 of our first 94 watered films with several forms, those within 0.1 eV of each other differed by over 0.5 eV in the vacuum's step, and by up to 1.9 eV, or 30% of an ionisation energy.", "In PBEsol, Quantum ESPRESSO's energies for each area differ from VASP's by 1.1% on average, in 82 of our bare films.", "On average over the 319 of our bare ZrO2 films that had both, one-shot HSE06 differs from self-consistent HSE06 by 0.2% in the energy for each area, +0.05 eV (+0.6%) in the ionisation energy and +0.12 eV (+2.4%) in the gap."], "thickness_at_the_crystal's_density_nm": 2.09, "r²SCAN+rVV10_phase": "Of the 70 bonds that its middle has as cut, it has broken 0, and it has made 0 new. As vectors they lie 0.01 Å from the crystal's. The coordination there is 6.7. So it keeps its phase.", "energies": {"about": "The film's energy over that of its crystal and the gases, for the area of its two faces, so it's their mean. The cell takes up 4 H2O, as free molecules at 0 K.", "surface_energy_J_per_m2": {"r²SCAN+rVV10": -0.052, "r²SCAN": -0.094, "PBEsol": -0.137, "LDA": -0.388, "one-shot HSE06": 0.025, "HSE06": 0.019}, "the_compound's_usual_phase": "monoclinic (P2₁/c)", "the_film's_energy_over_that_phase's_crystal_and_the_gases_meV_per_cation": {"r²SCAN+rVV10": -10.9, "r²SCAN": -19.7, "PBEsol": -28.7, "LDA": -81.2, "one-shot HSE06": 5.2, "HSE06": 4.1}, "coverage": "7.45 × (H2O taken up) per nm²", "energy_of_the_change_from_the_bare_film_eV": {"for": "each (H2O taken up)", "r²SCAN+rVV10": -1.579, "r²SCAN": -1.405, "PBEsol": -1.415, "LDA": -1.872, "one-shot HSE06": -1.219, "HSE06": -1.223, "methods_agree_on_the_sign": "yes"}}, "r²SCAN+rVV10_stress": {"about": "The film's stress beyond its crystal's, as the mean of its two faces. It's positive where a face would shrink, and x is along the cell's first axis.", "surface_stress_N_per_m": {"xx": 0.03, "yy": 1.25, "xy": 0.54}}, "levels_eV": {"the_top's_vacuum_over_the_bottom's": {"r²SCAN+rVV10": 0.01, "r²SCAN": 0.01, "PBEsol": 0.01, "LDA": 0.01, "HSE06": 0.01}, "about_the_edges": "Against the vacuum beside each face. The film's own edges are its last filled and first empty levels, wherever in the film they lie. The crystal's edges are those of the bulk, placed by the mean potential at the middle layers' cations, so they leave out surface states and confinement.", "the_film's_own_edges": {"r²SCAN+rVV10": {"top": {"ionisation_energy": 6.45, "electron_affinity": 2.25}, "bottom": {"ionisation_energy": 6.43, "electron_affinity": 2.24}, "gap": 4.19}, "one-shot HSE06": {"top": {"ionisation_energy": 7.18, "electron_affinity": 1.81}, "bottom": {"ionisation_energy": 7.17, "electron_affinity": 1.8}, "gap": 5.37}, "HSE06": {"top": {"ionisation_energy": 7.15, "electron_affinity": 1.87}, "bottom": {"ionisation_energy": 7.14, "electron_affinity": 1.86}, "gap": 5.28}}, "the_crystal's_edges": {"r²SCAN+rVV10": {"top": {"ionisation_energy": 6.4, "electron_affinity": 2.26}, "bottom": {"ionisation_energy": 6.39, "electron_affinity": 2.25}, "gap": 4.14}, "one-shot HSE06": {"top": {"ionisation_energy": 7.13, "electron_affinity": 1.82}, "bottom": {"ionisation_energy": 7.12, "electron_affinity": 1.81}, "gap": 5.31}, "HSE06": {"top": {"ionisation_energy": 7.11, "electron_affinity": 1.88}, "bottom": {"ionisation_energy": 7.1, "electron_affinity": 1.87}, "gap": 5.22}}, "change_in_the_crystal's_ionisation_energy_from_the_bare_film_as_the_faces'_mean": {"r²SCAN+rVV10": -1.2, "one-shot HSE06": -1.2, "HSE06": -1.22, "methods_agree_on_the_sign": "yes"}, "a_triplet's_energy_over_this_state_in_r²SCAN+rVV10": "about 4.5. "}, "r²SCAN+rVV10_structure": {"about": "Coordinations are Hoppe's effective ones, with their weighted bond lengths. An anion's charge is Bader's, with its hydrogens'. A face's anions are those down to 1.2 Å under its outer layer of cations.", "space_group_within_0.05_A": "P-1", "its_cut_leaves_two_like_faces": true, "the_crystal": {"coordination": 6.7, "bond_A": 2.143, "bader_charge_e": 2.67, "anions": ["4 O on 3 cations at 2.10 Å, -1.31 e", "4 O on 4 cations at 2.21 Å, -1.36 e"]}, "layers_of_cations_from_the_top": {"coordination": [6.6, 6.7, 6.7, 6.7, 6.7, 6.7, 6.7, 6.6], "bond_A": [2.148, 2.14, 2.142, 2.142, 2.142, 2.142, 2.141, 2.148], "bader_charge_e": [2.67, 2.67, 2.67, 2.67, 2.67, 2.67, 2.67, 2.67]}, "spacings_between_them_A": [2.639, 2.613, 2.613, 2.611, 2.613, 2.613, 2.638], "their_changes_from_the_crystal's_percent": [1.0, 0.0, 0.1, -0.1, 0.0, 0.0, 1.0], "each_face's_anions_and_any_foreign_ones_inside": {"top": ["1 O on 2 cations at 2.05 Å, -1.28 e", "1 O on 3 cations at 2.11 Å, -1.31 e", "2 OH on 2 cations at 2.20 Å, -0.71 e", "1 OH2 on 1 cation at 2.38 Å, +0.01 e"], "bottom": ["1 O on 2 cations at 2.05 Å, -1.28 e", "1 O on 3 cations at 2.11 Å, -1.31 e", "2 OH on 2 cations at 2.20 Å, -0.71 e", "1 OH2 on 1 cation at 2.37 Å, +0.02 e"]}, "cell_A": [[5.13, 0.0, 0.0], [0.0, 5.234, 0.0], [0.0, 0.0, 36.7]], "fractional_positions": {"O": "0.5856 0.7681 0.8098; 0.2743 0.2811 0.7864; 0.1106 0.7718 0.7781; 0.7874 0.1555 0.7640; 0.6637 0.6572 0.7375; 0.3164 0.2374 0.7171; 0.2220 0.7546 0.7096; 0.8706 0.3428 0.6911; 0.7532 0.8420 0.6655; 0.4011 0.2605 0.6454; 0.3050 0.7446 0.6392; 0.9515 0.1632 0.6194; 0.8352 0.6626 0.5942; 0.4832 0.2452 0.5741; 0.3864 0.7615 0.5682; 0.0347 0.3445 0.5480; 0.9170 0.8448 0.5231; 0.5656 0.2617 0.5028; 0.4684 0.7452 0.4971; 0.1172 0.1618 0.4768; 0.9991 0.6618 0.4520; 0.6475 0.2450 0.4318; 0.5506 0.7613 0.4259; 0.1987 0.3437 0.4057; 0.0821 0.8426 0.3806; 0.7288 0.2609 0.3608; 0.6324 0.7447 0.3546; 0.2806 0.1623 0.3344; 0.1626 0.6609 0.3090; 0.8111 0.2487 0.2904; 0.7169 0.7657 0.2829; 0.3695 0.3459 0.2625; 0.2457 0.8471 0.2361; 0.9225 0.2306 0.2219; 0.7588 0.7213 0.2137; 0.4471 0.2331 0.1902", "H": "0.1895 0.2365 0.8089; 0.5069 0.5989 0.8076; 0.7737 0.7459 0.8072; 0.9099 0.0166 0.7712; 0.1230 0.9858 0.2288; 0.2589 0.2552 0.1928; 0.5256 0.4023 0.1923; 0.8432 0.7654 0.1911", "Zr": "0.4223 0.9523 0.7552; 0.0156 0.4720 0.7445; 0.5314 0.5418 0.6837; 0.0937 0.0451 0.6722; 0.6099 0.9610 0.6125; 0.1769 0.4621 0.6011; 0.6927 0.5450 0.5413; 0.2592 0.0450 0.5298; 0.7750 0.9618 0.4701; 0.3413 0.4620 0.4587; 0.8566 0.5438 0.3989; 0.4237 0.0451 0.3875; 0.9400 0.9592 0.3278; 0.5022 0.4629 0.3163; 0.0176 0.5304 0.2555; 0.6107 0.0504 0.2448"}}, "run_times": ["a crystal's r²SCAN+rVV10 relaxation in VASP, with steps from PET-MAD (12 atoms): 274 s on 16 vCPUs (AMD EPYC).", "a search of the faces with the learned potential PET-MAD, 5 runs (48 to 60 atoms): 141 to 322 s each on 16 vCPUs (AMD EPYC, Intel Xeon).", "a film's r²SCAN+rVV10 relaxation in VASP, with steps from PET-MAD, 4 runs (48 to 60 atoms): 1,081 to 1,226 s each on 16 vCPUs (AMD EPYC, Intel Xeon).", "relaxations with the learned potential PET-MAD, 3 runs (48 to 60 atoms): 28 to 43 s each on 8 vCPUs (AMD EPYC).", "a film's single points in VASP, in r²SCAN+rVV10, r²SCAN, PBEsol and the LDA, with Bader's charges by critic2, 2 runs (48 to 60 atoms): 1,138 to 1,173 s each on 16 vCPUs (AMD EPYC).", "a film's r²SCAN+rVV10 single point in VASP, as a triplet (60 atoms): 2,380 s on 16 vCPUs (AMD EPYC).", "a film's one-shot HSE06 single point in VASP, after one in r²SCAN+rVV10, 2 runs (48 to 60 atoms): 734 to 1,348 s each on 16 vCPUs (AMD EPYC, Intel Xeon).", "a film's HSE06 single point in VASP, after one in r²SCAN+rVV10, 2 runs (48 to 60 atoms): 6,276 to 7,048 s each on 32 vCPUs (AMD EPYC).", "a crystal's single points in VASP, in r²SCAN+rVV10, r²SCAN, PBEsol and the LDA, with Bader's charges by critic2 (12 atoms): 157 s on 8 vCPUs (Intel Xeon).", "a crystal's one-shot HSE06 single point in VASP, after one in r²SCAN+rVV10, 2 runs (12 atoms): 108 to 197 s each on 8 vCPUs (AMD EPYC, Intel Xeon).", "a crystal's HSE06 single point in VASP, after one in r²SCAN+rVV10 (12 atoms): 645 s on 16 vCPUs (Intel Xeon).", "a crystal's single points in VASP, in r²SCAN+rVV10, r²SCAN, PBEsol and the LDA, with Bader's charges by critic2 (12 atoms): 179 s on 16 vCPUs (AMD EPYC).", "a crystal's HSE06 single point in VASP, after one in r²SCAN+rVV10 (12 atoms): 1,148 s on 32 vCPUs (AMD EPYC).", "a molecule's r²SCAN+rVV10 relaxation in VASP, and its single points in the other functionals (3 atoms): 457 s on 16 vCPUs (AMD EPYC)."]}